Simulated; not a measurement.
{"formula": "FrK2Yb(PO4)2", "space_group": "P-3m1", "property": "magnetic ordering temperature, exchange couplings and magnons", "method": {"name": "r²SCAN fit to collinear orders' energies, with a classical Monte Carlo", "program": "The DFT code and UppASD 6.0.2", "known_error": "Our tests had too few crystals with such spins to give its error."}, "notes": ["These values belong to the calculated collinear order, which may well not be the real one, and another order would have others.", "The couplings are from the energies of collinear orders, with the relaxed crystal held. 6 runs were made, in cells of up to 28 atoms. The k-meshes have 45 to 50 points.", "The Curie–Weiss temperature is much rougher than an ordering temperature, and can have the wrong sign where couplings compete.", "With the same couplings, quantum spins S would have mean-field and Curie–Weiss temperatures (S + 1)/S times as large as these classical ones.", "The remaining notes are on the crystal's structure and ground state.", "Nearly all the compounds of Fr from which the hull is built are copies of like elements' compounds, so a missing competing phase is likelier than usual.", "r²SCAN binds trivalent Yb too weakly, by about 0.6 eV for each Yb atom beyond its usual error, and divalent YbCl₂ by 0.4, in our tests against measurement. It also puts Yb's filled 4f levels too high, which narrows the gap of a compound of divalent Yb or closes it.", "Beside the open 4f shell of trivalent Ce, Eu or Yb, the gap in r²SCAN usually opens at the 4f levels, and was 4 to 8 times too narrow in our tests on five oxides.", "With spin–orbit coupling a gap in r²SCAN is usually too narrow, so it needn't be nearer the real one than the gap without.", "r²SCAN can choose the wrong magnetic order, or give one to a crystal that really has none."], "caution": "Some of these results are doubtful; see the notes after them.", "values": {"curie_temperature_K": null}, "structure": {"cell": {"a": 5.648, "c": 8.009}, "sites": [["Fr", "1a", 0, 0, 0], ["K", "2d", "1/3", "2/3", 0.2541], ["Yb", "1b", 0, 0, 0.5], ["P", "2d", "1/3", "2/3", 0.7258], ["O", "2d", "1/3", "2/3", 0.9148], ["O", "6i", 0.1847, 0.8153, 0.6582]], "relaxed_in": "r²SCAN", "starting_structure": "a guess, made by putting other elements into another crystal's structure, with its cell estimated from like compounds, by learned potentials and a fit to DFT's volumes"}, "ground_state": {"method": "r²SCAN", "program": "dft", "energy_above_hull_meV_per_atom": 0, "magnetic_order": "ferromagnetic", "kind_of_order_is_decided_in_this_method": false}, "notes_on_the_results": {"notes": ["Because of the f moments of Yb, none of the figures below is given as a value.", "They are fitted to E = −Σ J e·e over pairs of unit vectors, so a positive J favours parallel spins. There are 2 couplings, out to 8.0 Å, which take in those of longer bonds. The fit misses the energies by 0.00 meV per spin, where those energies span 0.17 meV per spin. The spins are Yb 1.0 μB, by the orders' net moments. Spin–orbit coupling is left out, and the functional describes the f moments of Yb badly, so what follows may be far from the truth. One of the orders lies 0.17 meV per spin below the calculated order.", "The chief couplings in meV, each with the first atom's number of such neighbours: Yb–Yb −0.04 (6 at 5.65 Å), 0.00 (2 at 8.01 Å).", "All of one atom's couplings add up to: Yb −0.25 meV.", "Cooled in UppASD, the model ends in a spiral or canted state, 0.19 meV per spin below this order. In that state the Yb–Yb pairs at 5.65 Å that are parallel in this order have a mean cosine of −0.50, and the Yb–Yb pairs at 8.01 Å that are parallel in this order have a mean cosine of −1.00.", "In a classical Monte Carlo (UppASD) the cooled state orders at 0.17 K, against 0.49 K in mean field. That state isn't the collinear order that was calculated. In one direction its order has next to no stiffness, since its layers or chains are hardly coupled or since couplings cancel, and a lone layer or chain of such spins never quite orders. So the Monte Carlo's figure is only an estimate: the temperature at which the order spreads across the finite sample that was simulated, or across one of its layers. Whether and where the real crystal orders would depend on its anisotropy and on quantum fluctuations, which are left out. The Curie–Weiss temperature is −0.97 K for these classical spins.", "The remaining notes are on the crystal's structure and ground state.", "The magnetic order is undecided, since the lowest states are too close to rank with confidence.", "The gap depends on the order: in r²SCAN and on the same k-points, another state, with opposed spins and no net moment, has a gap that is 0.08 eV wider."]}, "run_times": {"this_property": ["r²SCAN single point, 6 runs (28 atoms, spin-polarised): from 25 s (50 k-points) to 2.0 min (48 k-points) on 16 vCPUs, summing to 6.5 min.", "UppASD, classical Heisenberg Monte Carlo temperature scan with the model's ground state (1 spin and 4 couplings per cell, supercells of some thousands of spins): 28 s on 16 vCPUs (Intel Xeon).", "Together these used 1.9 vCPU-hours."]}}